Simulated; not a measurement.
{"formula": "Cu10Hg3Zn2Sn5S20", "space_group": "C2", "property": "Mössbauer parameters", "of": {"nucleus": "119Sn"}, "method": {"name": "r²SCAN", "program": "dft", "known_error": "In our tests its isomer shifts missed 27 measured ones by 0.12 mm/s on average, and its splittings were typically a quarter off, and too large for tin(II)."}, "notes": ["The parameters are for atoms at rest. Velocities are for the γ ray of 23.87 keV. The splitting has the sign of eQVzz, for the excited level's tabulated quadrupole moment Q of −132 mb (Stone, IAEA, INDC(NDS)-0833, 2021). A site's number counts its element's sites in the structure's order.", "The isomer shift is against CaSnO₃ or SnO₂, from the density at the nucleus by a straight line that is fitted to the measured shifts of 27 sites. How well it ranks similar crystals hasn't been tested.", "Spin–orbit coupling is left out, which can move the gradients at and beside Hg and Sn. In our tests it moved some heavy elements' by next to nothing, and Bi's in Bi₂Se₃ by over half.", "The remaining notes are on the crystal's structure and ground state.", "r²SCAN puts Cu's and Ag's filled d levels too high, so such a compound's gap is typically 0.6 to 1.1 eV too narrow, and can close."], "caution": "The crystal's structure or ground state is in some doubt; see the notes after the results.", "structure": {"cell": {"a": 12.218, "b": 5.508, "c": 24.617, "beta": 90.49}, "sites": [["Cu", "4c", -0.0058, 0, 0.2557], ["Cu", "4c", 0.105, 0.5008, 0.6449], ["Cu", "4c", 0.0957, 0.5053, 0.1529], ["Cu", "4c", 0.1979, 0.0042, 0.0504], ["Cu", "4c", 0.202, -0.0039, 0.5485], ["Hg", "2a", 0, 0.5002, 0], ["Hg", "4c", 0.2081, 0.5016, 0.7958], ["Zn", "4c", 0.0949, -0.0017, 0.4031], ["Sn", "2b", 0, 0.4981, 0.5], ["Sn", "4c", 0.1031, 0.0024, 0.8974], ["Sn", "4c", 0.1915, 0.5002, 0.3067], ["S", "4c", 0.0408, 0.7631, 0.8196], ["S", "4c", 0.0352, 0.7576, 0.3295], ["S", "4c", 0.0581, 0.2393, 0.5754], ["S", "4c", 0.0584, 0.2447, 0.0822], ["S", "4c", 0.1274, 0.2681, 0.2284], ["S", "4c", 0.1469, 0.2398, 0.7151], ["S", "4c", 0.1564, 0.7521, 0.4755], ["S", "4c", 0.1652, 0.7648, 0.9755], ["S", "4c", 0.2351, 0.7461, 0.1217], ["S", "4c", 0.2512, 0.7362, 0.6183]], "relaxed_in": "r²SCAN", "starting_structure": "a calculated one from the Materials Project"}, "values": {"sites": {"Sn1": {"isomer_shift_mm_per_s": 1.63, "quadrupole_splitting_mm_per_s": 0.15, "Vzz_1e21_V_per_m2": -1.7, "asymmetry": 0.52, "Vzz_axis": "along b"}, "Sn2": {"isomer_shift_mm_per_s": 1.65, "quadrupole_splitting_mm_per_s": 0.21, "Vzz_1e21_V_per_m2": -2.41, "asymmetry": 0.59, "Vzz_axis": "at 50° to its shortest bond (to S)"}, "Sn3": {"isomer_shift_mm_per_s": 1.64, "quadrupole_splitting_mm_per_s": 0.07, "Vzz_1e21_V_per_m2": -0.84, "asymmetry": 0.2, "Vzz_axis": "at 39° to its shortest bond (to S)"}}, "mean_isomer_shift_mm_per_s": 1.64}, "ground_state": {"method": "r²SCAN", "program": "dft", "energy_above_hull_meV_per_atom": 8, "magnetic_order": "none"}, "notes_on_the_results": {"notes": ["By Löwdin's projections, Sn1's valence shell holds 1.25 s and 1.95 p electrons, of which the p orbital along the axis of Vzz holds 0.67 electrons, and the two across it 0.64 each on average; Sn2's valence shell holds 1.25 s and 1.96 p electrons, of which the p orbital along the axis of Vzz holds 0.65 electrons, and the two across it 0.66 each on average; Sn3's valence shell holds 1.25 s and 1.96 p electrons, of which the p orbital along the axis of Vzz holds 0.64 electrons, and the two across it 0.66 each on average. These counts move charge from anions to cations, so they compare only between sites with like neighbours, and to about 0.03 electron. In our tests an imbalance of under 0.2 electron followed the gradient poorly. In a few test crystals an s electron was worth about +3.6 mm/s of shift, and a p electron −0.4.", "The remaining notes are on the crystal's structure and ground state.", "The ground state's band edges weren't searched for again with spin–orbit coupling, so its gap with that may be too wide."]}, "run_times": {"this_property": ["r²SCAN single point with electric field gradients (40 atoms, 54 k-points): 59 s on 16 vCPUs (AMD EPYC).", "r²SCAN single point (40 atoms, 54 k-points): 70 s on 16 vCPUs (AMD EPYC).", "Together these used 34 vCPU-minutes."]}}